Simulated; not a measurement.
{"formula": "Y2InSbO7", "space_group": "Imma", "property": "refractive index and optical absorption", "method": {"name": "r²SCAN by independent particles, moved to HSE06's gap, without excitons, local fields, phonons or spin–orbit coupling", "program": "dft", "known_error": "In our tests on 54 crystals with direct gaps over 1.2 eV, it missed the refractive index measured below the gap by 3% on average, while Abbe numbers were about a quarter too high, and absorption near the edge was often only half the measured."}, "notes": ["If p, d or f levels of Sb form a band edge, spin–orbit coupling mixes them, which can brighten a weak or forbidden transition, though not one that parity forbids, and can shrink the spread between polarisations.", "The remaining notes are on the crystal's structure and ground state.", "The gap in r²SCAN is typically 20 to 30% too narrow, by our tests."], "values": {"refractive_index_at_long_wavelengths": 1.94, "electronic_permittivity": 3.76, "refractive_index_at_589_nm": 1.97, "birefringence_at_long_wavelengths": 0.002, "birefringence_at_589_nm": 0.002, "abbe_number": 41, "onset_of_direct_absorption_at_1_per_μm_eV": 4.9, "onset_above_band_gap_eV": 0.87, "onset_of_direct_absorption_at_10_per_μm_eV": 5.58, "direct_absorption_at_589_nm_per_μm": 0, "efficiency_of_an_ideal_solar_cell_0.5_μm_thick_by_direct_absorption_percent": 0.0}, "structure": {"cell": {"a": 7.28, "b": 7.468, "c": 10.408}, "sites": [["Y", "4a", 0, 0, 0], ["Y", "4c", 0.25, 0.25, 0.25], ["In", "4d", 0.25, 0.25, 0.75], ["Sb", "4b", 0, 0, 0.5], ["O", "4e", 0, 0.25, 0.1298], ["O", "4e", 0, 0.25, 0.4342], ["O", "4e", 0, 0.25, 0.8564], ["O", "16j", 0.2011, 0.0229, 0.6252]], "relaxed_in": "r²SCAN", "starting_structure": "a guess, made by putting other elements into another crystal's structure, and relaxing or resizing it with learned potentials"}, "ground_state": {"method": "r²SCAN", "program": "dft", "energy_above_hull_meV_per_atom": 0, "magnetic_order": "none"}, "notes_on_the_results": {"notes": ["Every transition is moved up by 0.95 eV, which makes the least direct gap 4.03 eV, as in HSE06. That is also its band gap.", "The transition across r²SCAN's least direct gap, at Γ, is forbidden or nearly so: its Kane energy 2|p|²/m is under 0.01 eV. The first transition at that point whose mean Kane energy is 1 eV or more lies 0.80 eV higher.", "Direct absorption that is under 1 per μm, but can still matter in a thick piece, begins at the least direct gap of 4.03 eV.", "Some polarisation reaches 1 per μm at 4.84 eV, and at 5.04 eV all of them do, a spread of 0.20 eV. By axis, it is first reached at 4.99 eV along a, 4.84 eV along b and 5.04 eV along c.", "Up to 11 eV, the mean ε₂, smoothed, has peaks of 1.5 at 6.2 eV and 5.6 at 8.4 eV.", "The onsets share the error of HSE06's gap. In our tests on crystals other than halides to which it gave 4 to 6 eV, HSE06 missed 14 measured band gaps by 0.4 eV on average, nearly always too narrow, and 28 edges of absorption by as much, either way."]}, "run_times": {"this_property": ["HSE06 single point with band energies (22 atoms, 3×3×3 k-mesh, bands at 3 k-points): 25 s on 16 vCPUs (AMD EPYC).", "r²SCAN single point with independent-particle optics, 2 runs (22 atoms, 4×4×4 k-mesh): 22 s (1 k-point for the optics, 54 empty bands) and 8.0 min (83 empty bands) on 4 vCPUs (AMD EPYC).", "Together these used 40 vCPU-minutes."]}}